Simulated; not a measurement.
{"formula": "LiCo6P4", "space_group": "P-6m2", "property": "orbital make-up of the electronic states", "method": {"name": "r²SCAN, with Löwdin's projections of the states", "program": "our DFT code", "known_error": "In our tests on 61 crystals, our DFT code and VASP agreed within 0.05 eV on a centre and 1 point on a share nine times in ten, but another choice of orbitals often changes a share by 10 to 60% of itself, and typically moves a centre by 0.1 eV, or by 0.3 for an early metal's d and 0.7 for a metal's p."}, "notes": ["Our DFT code projects the states on free atoms' orbitals, made orthogonal by Löwdin's method, and our own script averages over energy, so counts and shares are approximate.", "A shell's centre is the mean energy of the middle 80% of its filled states, over all its element's atoms, and its marks are the means around their 10% and 90% points. Its count includes its share of the bonds, so a formally empty shell has one too.", "Energies are from the Fermi level, and states are counted down to −12 eV, or −17 for P 3p. A shell may have gaps between its marks, so its centre is a mean and needn't be a level. Weight in a distant band can pull a mark far out, and the centre too.", "Densities of states are of both spins, and are converged to about 5%, except beside narrow peaks and in dips. Those at the Fermi level are averaged over about 0.1 eV, so beside a steep edge they take in its tail.", "The rest of the states lies in shells that aren't named, such as most elements' outer s, or in no orbital, as between the atoms. Most metals' empty p shells aren't projected on, so their neighbours' counts and shares take in part of that weight.", "The remaining notes are on the crystal's structure and ground state.", "r²SCAN can give a metal moments that are too large, or that the real one lacks, and can choose the wrong order."], "values": {"filled_shells": {"Co 3d": {"electrons_per_atom": 8.0, "centre_eV": -2.28, "lower_mark_eV": -4.9, "upper_mark_eV": -0.8}, "P 3p": {"electrons_per_atom": 3.7, "centre_eV": -5.32, "lower_mark_eV": -7.6, "upper_mark_eV": -2.3}}, "states_at_the_fermi_level_per_eV_per_atom": 0.34, "mean_states_per_eV_per_atom_in_ranges_from_the_fermi_level": {"−1.5 to 0 eV": 1.07, "−0.3 to 0 eV": 0.29, "0 to 0.3 eV": 0.39, "0 to 1.5 eV": 0.46}, "shares_at_the_fermi_level_percent": {"Co 3d": 77, "P 3p": 15, "the rest": 7}, "states_at_the_fermi_level_per_eV_per_atom_of_its_element": {"Co 3d": 0.48, "P 3p": 0.14}}, "structure": {"cell": {"a": 6.481, "c": 3.316}, "sites": [["Li", "1a", 0, 0, 0], ["Co", "3j", 0.5359, 0.4641, 0], ["Co", "3k", 0.2006, 0.7994, 0.5], ["P", "1c", "1/3", "2/3", 0], ["P", "3k", 0.8183, 0.1817, 0.5]], "relaxed_in": "r²SCAN", "starting_structure": "a calculated one from the Materials Project"}, "ground_state": {"method": "r²SCAN", "program": "our DFT code", "energy_above_hull_meV_per_atom": 0, "magnetic_order": "antiferromagnetic"}, "notes_on_the_results": {"notes": ["Within 1.5 eV of the Fermi level the density of states, per eV and atom and averaged over about 0.1 eV, is highest (2.24) at −1.35 eV. It stays above half of that from −1.83 to −0.93 eV. Within 1.5 eV of the Fermi level it is lowest (0.27) at −0.15 eV."]}, "run_times": {"this_property": ["Our DFT code, r²SCAN single point with density of states (22 atoms, 7×7×7 k-mesh, 12×12×12 k-mesh for the density of states, spin-polarised): 4.3 min on 16 vCPUs (AMD EPYC)."]}}